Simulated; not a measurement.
{"formula": "HfAu5", "space_group": "Cmmm", "property": "Bader charges", "method": {"name": "r²SCAN, with Bader's analysis of the density", "program": "our DFT code", "known_error": "In our tests on over 100 crystals, our DFT code's and VASP's mean charges of an element differed by 0.01 e in the median, and by about 0.3 e at most, in perchlorates, where our DFT code's match a calculation with all the electrons."}, "notes": ["Sites are numbered by element in the order of the structure's list, and are given only where an element's atoms differ by 0.05 e or more.", "A Bader charge is not an oxidation state: in a salt it's usually smaller, and in an alloy it also counts how the atoms share the space.", "Our own script averages the atoms' charges, and gives any maximum of the density on a bond between two like atoms of a non-metal or metalloid to those atoms.", "Electrons between the atoms, as in an electride, count as an atom's unless the density has a maximum there.", "The values leave out spin–orbit coupling."], "values": {"mean_charges_e": {"Hf": 1.99, "Au": -0.4}, "charges_of_unlike_sites_e": {"Au1": -0.47, "Au2": -0.34, "Au3": -0.42}, "mean_basin_volumes_Å3": {"Hf": 12.6, "Au": 19.1}}, "structure": {"cell": {"a": 4.388, "b": 12.045, "c": 4.096}, "sites": [["Hf", "2a", 0, 0, 0], ["Au", "2c", 0.5, 0, 0.5], ["Au", "4i", 0, 0.337, 0], ["Au", "4j", 0, 0.164, 0.5]], "relaxed_in": "r²SCAN", "starting_structure": "a calculated one from the Alexandria database"}, "ground_state": {"method": "r²SCAN", "program": "our DFT code", "energy_above_hull_meV_per_atom": 92, "magnetic_order": "none"}, "notes_on_the_results": {"notes": ["The remaining notes are on the crystal's structure and ground state.", "Another structure of this formula, one from Alexandria in space group C2/m, lies 28 meV per atom below the crystal."]}, "run_times": {"this_property": ["Our DFT code, r²SCAN single point with Bader charges (6 atoms, 768 k-points): 42 s on 4 vCPUs (Intel Xeon)."]}}